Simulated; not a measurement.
{"formula": "Al2SnSe4", "space_group": "Cccm", "property": "spin–orbit splittings at the band edges", "method": {"name": "r²SCAN with spin–orbit coupling", "program": "dft", "known_error": "In our tests on 11 semiconductors with no atom heavier than tellurium, r²SCAN's split-off energies were typically 5% under the measured ones (in Carrier and Wei, arXiv:cond-mat/0403409), while its gaps are usually too narrow, and its spin splittings have had only one test against measurement (Sakano et al., arXiv:1205.3005)."}, "notes": ["The bands, and so the gap, were made self-consistent with spin–orbit coupling, with no atom moved.", "The crystal has an inversion, which with time reversal keeps every level twofold, so no band's spins are split.", "Coordinates of k are in the reciprocal axes of the conventional cell.", "The remaining notes are on the crystal's structure and ground state.", "The gap in r²SCAN+rVV10 is typically 20 to 30% too narrow, by our tests."], "structure": {"cell": {"a": 6.206, "b": 10.687, "c": 10.718}, "sites": [["Al", "8l", 0.0015, 0.2608, 0], ["Sn", "4a", 0, 0, 0.25], ["Se", "8k", 0.25, 0.25, 0.1713], ["Se", "8l", 0.2336, 0.9203, 0]], "relaxed_in": "r²SCAN+rVV10", "starting_structure": "a calculated one from the Alexandria database"}, "values": {"r²SCAN_gap_without_the_coupling_eV": 2.02, "r²SCAN_gap_with_the_coupling_eV": 1.94, "valence_top_at": "zone-boundary point k = (0, 1, 0)", "conduction_bottom_at": "zone-boundary point k = (0, 1, 0)", "valence_spin_splitting_meV": 0, "valence_spin_splitting_coefficient_α_eV_Å": 0, "conduction_spin_splitting_meV": 0, "conduction_spin_splitting_coefficient_α_eV_Å": 0}, "ground_state": {"method": "r²SCAN+rVV10", "program": "dft", "energy_above_hull_meV_per_atom": 27, "magnetic_order": "none"}, "notes_on_the_results": {"notes": ["Without the coupling, neither edge is a threefold level that lies clear of the other bands, so no split-off energy is given."]}, "run_times": {"this_property": ["r²SCAN single point, 2 runs (14 atoms): 10 s (32 k-points) and 24 s (108 k-points) on 4 vCPUs (AMD EPYC).", "r²SCAN single point with band energies (14 atoms, 32 k-points, bands at 54 k-points): 12 s on 16 vCPUs (AMD EPYC).", "r²SCAN single point with band energies (14 atoms, 32 k-points, bands at 4 k-points): 10 s on 4 vCPUs (AMD EPYC).", "r²SCAN+SOC single point with band energies (14 atoms, 32 k-points, with a search for the band edges over many further k-points): 23 s on 16 vCPUs (AMD EPYC).", "Together these used 12 vCPU-minutes."]}}